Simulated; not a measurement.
{"material": "amorphous In₂O₃", "defect": "Cl in place of O", "method": "These results are calculated by density functional theory, in the hybrid HSE06 unless a key names another functional. The film is modelled by 6 periodic cells, with no surface, which were chosen from 8 for a low energy and a wide gap. First the learned potential PET-MAD-S 1.6 quenched them from the melt at about 60 K/ps, with springs to keep hot anions from pairing. r²SCAN then aged each by keeping whichever of over 100 local disturbances lowered it, and r²SCAN+rVV10 relaxed it to zero stress. Plain r²SCAN then relaxed its atoms once more. Each site is a random O atom of a cell. The film only relaxes about the defect, and isn't melted or annealed with it, so an impurity that was there during growth may be bonded otherwise. Our plane-wave PAW DFT code relaxed each charge at fixed volume and spin, first in r²SCAN (500 eV) from distorted starts and from the neighbouring charges' structures, and then in HSE06 (450 eV) from the best of those, at the k-point (¼, ¼, ¼), with Γ too for the band edges. Spin–orbit coupling and zero-point motion are left out. Charged cells have Kumagai and Oba's correction, and vertical levels that of Gake et al., both in our own code, with the film's dielectric constants from perturbation theory in r²SCAN, at Γ in one to three of its cells.", "known_error": "In our tests, mostly on vacancies, H and main-group guests in oxides and nitrides, a site's thermodynamic level in HSE06 moved by 0.05 eV in VASP at the same structures (root mean square), by 0.2 in a cell four times as large, and by 0.2 with 60% more starts, which moved a mean of six sites by 0.1. Most hardly moved, and a few by 1 eV or more. Those starts moved HSE06's vertical levels by 0.4 eV, and formation energies in both HSE06 and r²SCAN by 0.2, apart from two sites in Si₃N₄. Where we compared them, HSE06's gaps of such cells lay from about 1.5 eV under measured ones (SiO₂ and AlN) to about 1 over (Nb₂O₅), so whether a level near an edge is in a real film's gap isn't settled.", "check_against_measurements": "In HSE06, eleven vertical levels in amorphous oxides were 0.9 eV from measured absorption, photoemission and detrapping energies (root mean square), which misses our bar of 0.6, though an absorption also has the attraction that these leave out. The error in a change was 1.2 eV, against 2.1 for predicting none. HSE06's thermodynamic levels in two silicate glasses failed against redox potentials in melts: under 80% of pairs were in order, and changes were worse than predicting none. A melt compensates each charge and these cells don't, and the errors follow the defect's charge, by about 1 eV for each unit.", "definitions": "A level is the Fermi level at which two relaxed charges are equal in energy, whatever barrier lies between them. A vertical level keeps the atoms of its first charge, and has no attraction between electron and hole. Each method's edges are its own highest filled and lowest empty levels of the same cell with nothing added. They can be tail states, and they and the film's own traps can lie on the miscoordinated atoms that a fast quench leaves. U is the level at which a charge gains an electron less that at which it loses one. It is given only at sites where every carrier is on or beside the defect, so its mean needn't be the difference of the mean levels. A carrier counts as spread if under about half of it lies in a sphere of 15 atoms' volume. So small a cell can't hold a shallow, hydrogen-like state. A state with no unpaired electron is spin-restricted. Each method has its own state of each charge, which is the lowest that it found, except that one with a spread carrier has to be 0.7 eV lower to count, and one with a carrier trapped elsewhere 0.5 eV. Charges that weren't tried can be lower, as the film itself can trap further carriers. A bond is any contact within 0.45 Å of the covalent radii's sum that no third atom bridges at over 80°. Formation energies have the Fermi level at the method's own valence edge, and exchange atoms with Cl₂ molecules and O₂ molecules. They leave out what the glass itself gained, where undoing the defect shows a gain. An atom's spin or share is that in its Voronoi cell.", "charges_tried": ["+1", "0", "−1"], "site": "2 of 6", "place_angstrom": [5.72, 7.46, 2.23], "bonds_of_the_O_that_was_there_in_r2scan": "In at 2.10, In at 2.15, In at 2.17, In at 2.23 Å", "the_host_cells_atoms_by_number_of_bonds_in_r2scan": {"In": {"5": 19, "6": 22, "7": 1}, "O": {"3": 18, "4": 45}}, "structure_before_relaxing_made_from_the_r2scan_host": {"lattice_angstrom": [[11.011, 0.068, -0.165], [0.068, 11.144, -0.133], [-0.165, -0.133, 11.095]], "positions_angstrom": {"In1": [7.03, -0.02, 6.07], "In2": [4.35, 1.04, 2.38], "In3": [1.5, 3.74, 6.11], "In4": [4.07, 0.59, 5.66], "In5": [9.76, 1.9, 5.85], "In6": [2.06, 3.99, 1.46], "In7": [8.96, 6.76, 9.19], "In8": [4.43, 3.68, 4.16], "In9": [1.28, 1.37, 3.25], "In10": [10.32, 9.56, 10.02], "In11": [4.22, 0.92, 9.65], "In12": [7.34, 2.62, 3.41], "In13": [8.69, 1.76, 9.04], "In14": [-0.02, 4.13, 9.11], "In15": [7.25, 8.34, 1.1], "In16": [4.7, 8.83, 3.57], "In17": [3.18, 4.11, 9.5], "In18": [10.09, 4.4, 3.82], "In19": [7.63, 0.73, 0.72], "In20": [4.25, 5.98, 6.35], "In21": [1.49, 9.85, 4.96], "In22": [9.9, 9.94, 6.85], "In23": [6.92, 6.03, 3.45], "In24": [5.56, 6.45, 9.33], "In25": [1.92, 6.56, 4.07], "In26": [0.68, 6.75, 7.15], "In27": [6.13, 3.58, 0.26], "In28": [6.62, 7.95, 6.31], "In29": [1.81, 6.92, 10.54], "In30": [9.26, 10.92, 3.19], "In31": [5.74, 3.12, 7.5], "In32": [9.79, 3.22, 0.81], "In33": [9.64, 7.81, 4.27], "In34": [10.13, 6.5, 1.19], "In35": [7.06, 9.64, 9.37], "In36": [8.12, 4.97, 6.66], "In37": [1.24, 9.05, 1.87], "In38": [1.43, 0.95, 7.62], "In39": [1.14, 0.89, 10.77], "In40": [4.53, 5.98, 1.22], "In41": [3.15, 8.77, 7.74], "In42": [4.33, 9.76, 0.11], "O43": [5.11, 10.19, 2.05], "O44": [9.52, 5.24, 10.54], "O45": [8.65, 11.01, 9.92], "O46": [2.85, 0.16, 3.95], "O47": [2.54, 7.28, 6.13], "O48": [4.61, 4.86, 8.09], "O49": [2.59, 8.57, 3.64], "O50": [8.52, 7.2, 2.42], "O51": [8.08, 10.14, 1.71], "O52": [0.18, 7.49, 3.02], "O53": [2.35, 1.99, 9.32], "O54": [7.79, 3.33, 7.94], "O55": [5.53, 1.05, 7.16], "O56": [5.88, -0.08, 10.57], "O57": [8.72, 9.61, 4.87], "O58": [3.71, 6.19, 10.29], "O59": [3.35, 0.65, 0.51], "O60": [6.16, 1.99, 1.69], "O61": [5.39, 7.1, 4.83], "O62": [9.91, 8.45, 8.28], "O63": [7.83, 2.53, 10.87], "O64": [9.98, 5.62, 7.68], "O65": [8.27, 4.38, 2.69], "O66": [6.4, 5.63, 0.02], "O67": [8.12, 6.62, 5.2], "O68": [0.27, 2.66, 4.56], "O69": [1.69, 4.87, 7.91], "O70": [3.0, 2.7, 2.93], "O71": [0.55, 10.55, 0.57], "O72": [0.06, 2.7, 7.42], "O73": [5.48, 9.96, 5.2], "O74": [7.41, 9.51, 7.35], "O75": [1.59, 7.82, 8.71], "O76": [2.99, 4.85, 5.04], "O77": [5.36, 1.8, 4.26], "O78": [8.74, 3.63, 5.21], "O79": [0.32, 10.54, 3.27], "O80": [2.81, 2.13, 6.41], "O81": [2.68, 5.85, 2.25], "O82": [4.92, 7.66, 7.63], "O83": [0.08, 0.13, 6.09], "O84": [0.31, 5.56, 5.18], "O85": [8.73, 0.65, 7.25], "O86": [5.87, 4.4, 5.75], "O87": [5.76, 8.32, 10.48], "O88": [10.94, 4.69, 1.92], "O89": [8.12, 1.07, 4.62], "O90": [10.43, 2.46, 10.0], "O91": [9.04, 1.66, 2.17], "O92": [0.21, 7.83, 0.25], "O93": [3.97, 3.93, 0.47], "O94": [3.68, 10.12, 9.2], "O95": [0.08, 8.41, 5.86], "O96": [0.82, 2.22, 1.38], "O97": [8.41, 8.28, 10.51], "O98": [1.36, 4.76, 10.62], "O99": [7.26, 6.47, 7.96], "O100": [0.39, 10.95, 8.88], "O101": [2.91, 8.42, 0.78], "O102": [5.14, 2.74, 9.5], "O103": [5.55, 4.65, 2.72], "O104": [2.72, 10.44, 6.56], "Cl105": [5.72, 7.46, 2.23]}}, "gap_in_hse06_ev": 2.09, "gap_in_r2scan_ev": 1.08, "levels": [{"charges": "+1/0", "above_valence_edge_in_hse06_ev": null, "below_conduction_edge_in_hse06_ev": null, "notes_on_hse06": ["Here there is no value, as a carrier is spread over the cell at charge 0."]}, {"charges": "0/−1", "above_valence_edge_in_hse06_ev": null, "below_conduction_edge_in_hse06_ev": null, "notes_on_hse06": ["Here there is no value, as a carrier is spread over the cell at charge 0 and −1."]}], "states_in_hse06": [{"charge": "+1", "unpaired_electrons": 0, "lowest_of_the_charges_tried_at_fermi_levels": "throughout the gap", "formation_energy_in_hse06_ev": 0.24, "formation_energy_in_r2scan_ev": 1.21, "correction_included_in_hse06_ev": 0.19, "bonds_of_the_added_Cl": "In at 2.49, In at 2.52, In at 2.55, In at 2.77 Å", "unpaired_electrons_tried_in_either_method": [0], "starts": {"HSE06": 1, "r²SCAN": 6}, "largest_force_ev_per_angstrom": 0.027, "relaxed_positions_of_atoms_that_moved_over_0.15_angstrom": {"In2": [4.35, 1.28, 2.16], "In8": [4.33, 3.61, 4.25], "In12": [7.21, 2.57, 3.49], "In15": [7.47, 8.33, 1.06], "In16": [4.3, 9.51, 3.56], "In20": [4.02, 6.04, 6.52], "In22": [9.76, 9.88, 6.76], "In23": [6.8, 5.62, 4.01], "In27": [6.25, 3.56, 0.14], "In28": [6.6, 7.83, 6.46], "In31": [5.89, 3.14, 7.45], "In32": [9.87, 3.07, 0.82], "In36": [8.35, 5.0, 6.83], "In40": [4.49, 5.71, 1.23], "O43": [5.07, 10.44, 1.95], "O61": [5.44, 6.78, 5.17], "O64": [10.12, 5.68, 7.77], "O65": [8.15, 4.34, 2.96], "O67": [8.2, 6.61, 5.33], "O77": [5.25, 1.71, 4.15], "O78": [8.94, 3.68, 5.41], "O86": [6.11, 4.01, 5.49], "O93": [3.97, 3.76, 0.46], "O94": [3.83, 10.14, 9.16], "O103": [5.41, 4.64, 2.82], "Cl105": [5.59, 7.61, 2.53]}}, {"charge": "0", "unpaired_electrons": 1, "carriers": "some spread over the cell", "bonds_of_the_added_Cl": "In at 2.50, In at 2.52, In at 2.55, In at 2.77 Å", "atoms_with_most_spin": [{"atom": "In33", "spin": 0.02, "from_the_added_atom_angstrom": 4.3, "bonds": "O at 2.13, O at 2.13, O at 2.13, O at 2.15, O at 2.18 Å"}], "unpaired_electrons_tried_in_either_method": [1], "starts": {"HSE06": 3, "r²SCAN": 12}, "largest_force_ev_per_angstrom": 0.008, "relaxed_positions_of_atoms_that_moved_over_0.15_angstrom": {"In2": [4.35, 1.28, 2.16], "In8": [4.33, 3.61, 4.25], "In12": [7.21, 2.57, 3.49], "In15": [7.47, 8.33, 1.06], "In16": [4.3, 9.51, 3.57], "In20": [4.02, 6.05, 6.51], "In22": [9.75, 9.88, 6.76], "In23": [6.81, 5.62, 4.0], "In27": [6.25, 3.57, 0.14], "In28": [6.59, 7.84, 6.44], "In31": [5.89, 3.15, 7.44], "In32": [9.87, 3.08, 0.82], "In36": [8.35, 5.0, 6.82], "In40": [4.49, 5.72, 1.23], "O43": [5.08, 10.44, 1.95], "O61": [5.44, 6.78, 5.16], "O64": [10.12, 5.68, 7.76], "O65": [8.16, 4.35, 2.95], "O67": [8.19, 6.62, 5.33], "O77": [5.25, 1.71, 4.15], "O78": [8.94, 3.69, 5.41], "O86": [6.12, 4.01, 5.49], "O93": [3.97, 3.77, 0.45], "O94": [3.83, 10.14, 9.16], "O100": [0.53, 10.98, 8.94], "O103": [5.41, 4.64, 2.81], "Cl105": [5.59, 7.62, 2.53]}}, {"charge": "−1", "unpaired_electrons": 0, "carriers": "some spread over the cell", "bonds_of_the_added_Cl": "In at 2.50, In at 2.51, In at 2.55, In at 2.77 Å", "unpaired_electrons_tried_in_either_method": [0, 2], "starts": {"HSE06": 1, "r²SCAN": 19}, "largest_force_ev_per_angstrom": 0.019, "relaxed_positions_of_atoms_that_moved_over_0.15_angstrom": {"In2": [4.34, 1.29, 2.15], "In12": [7.21, 2.58, 3.52], "In15": [7.47, 8.32, 1.05], "In16": [4.3, 9.52, 3.58], "In20": [4.03, 6.06, 6.5], "In22": [9.75, 9.88, 6.76], "In23": [6.83, 5.64, 3.96], "In27": [6.24, 3.57, 0.14], "In28": [6.61, 7.84, 6.43], "In31": [5.89, 3.15, 7.43], "In32": [9.87, 3.08, 0.83], "In36": [8.35, 5.0, 6.81], "In40": [4.49, 5.73, 1.21], "O43": [5.07, 10.45, 1.95], "O59": [3.38, 0.7, 0.37], "O61": [5.46, 6.77, 5.15], "O64": [10.12, 5.68, 7.76], "O65": [8.17, 4.34, 2.93], "O67": [8.2, 6.62, 5.33], "O77": [5.23, 1.7, 4.15], "O78": [8.94, 3.68, 5.39], "O86": [6.14, 3.99, 5.45], "O93": [3.97, 3.77, 0.45], "O94": [3.84, 10.14, 9.15], "O97": [8.48, 8.39, 10.44], "O103": [5.41, 4.66, 2.8], "Cl105": [5.57, 7.63, 2.52]}}]}